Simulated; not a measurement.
{"formula": "K2Tl2Se2S", "space_group": "C2/m", "property": "spin–orbit splittings at the band edges", "method": {"name": "r²SCAN with spin–orbit coupling", "program": "dft", "known_error": "In our tests on 11 semiconductors with no atom heavier than tellurium, r²SCAN's split-off energies were typically 5% under the measured ones (in Carrier and Wei, arXiv:cond-mat/0403409), while its gaps are usually too narrow, and its spin splittings have had only one test against measurement (Sakano et al., arXiv:1205.3005)."}, "notes": ["The bands, and so the gap, were made self-consistent with spin–orbit coupling, with no atom moved.", "The crystal has an inversion, which with time reversal keeps every level twofold, so no band's spins are split.", "Coordinates of k are in the reciprocal axes of the conventional cell."], "caution": "The crystal's structure or ground state is in some doubt; see the notes after the results.", "values": {"r²SCAN_gap_without_the_coupling_eV": 0.3, "r²SCAN_gap_with_the_coupling_eV": 0.29, "valence_top_at": "near k = (0.09, 0.16, 0.4)", "conduction_bottom_at": "near k = (0.36, 0, 0.09)", "valence_spin_splitting_meV": 0, "valence_spin_splitting_coefficient_α_eV_Å": 0, "conduction_spin_splitting_meV": 0, "conduction_spin_splitting_coefficient_α_eV_Å": 0}, "structure": {"cell": {"a": 14.758, "b": 4.249, "c": 8.162, "beta": 119.08}, "sites": [["K", "4i", 0.4667, 0, 0.2483], ["Tl", "4i", 0.1957, 0, 0.2714], ["Se", "4i", 0.1563, 0, 0.5996], ["S", "2a", 0, 0, 0]], "relaxed_in": "r²SCAN+rVV10", "starting_structure": "a calculated one from the Alexandria database"}, "ground_state": {"method": "r²SCAN+rVV10", "program": "dft", "energy_above_hull_meV_per_atom": 63, "magnetic_order": "none"}, "notes_on_the_results": {"notes": ["Without the coupling, neither edge is a threefold level that lies clear of the other bands, so no split-off energy is given.", "The remaining notes are on the crystal's structure and ground state.", "In r²SCAN+rVV10, a gap as narrow as this crystal's is often half the real one, or less."]}, "run_times": {"this_property": ["r²SCAN single point, 2 runs (7 atoms): 9 s (48 k-points) and 19 s (200 k-points) on 4 vCPUs (Intel Xeon).", "r²SCAN single point with band energies (7 atoms, 108 k-points, bands at 174 k-points): 9 s on 16 vCPUs (Intel Xeon).", "r²SCAN single point with band energies, 3 runs (7 atoms, 108 k-points): from 14 s (bands at 25 k-points) to 19 s (bands at 79 k-points) on 4 vCPUs (Intel Xeon), summing to 49 s.", "r²SCAN+SOC single point with band energies (7 atoms, 80 k-points, with a search for the band edges over many further k-points): 16 s on 16 vCPUs (Intel Xeon).", "Together these used 12 vCPU-minutes."]}}